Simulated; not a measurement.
{"formula": "BiRhGeO6", "space_group": "P-31c", "property": "relaxed structure and formation energy", "method": {"name": "r²SCAN", "program": "dft", "known_error": "On oxides and halides in our tests, it missed measured formation enthalpies by 0.07 eV per atom and volumes by 1% on average. Its competing phases and elements may have used any of our builds. Put on one zero, their energies agreed within 0.13 meV per atom in nine of ten, but about one magnetic run in fifty ended in another state."}, "notes": ["A learned potential took the relaxation's first steps, and DFT finished it. No distortion of lower symmetry was looked for, except any that an order of spins or orbitals brings, so the crystal may be unstable against one.", "The values with spin–orbit coupling rest on a further run, with no atom moved and the spins started along c. All the others leave it out. In our tests on four compounds of Pb, formation energies lay 0.12 eV per atom below measured enthalpies on average without the coupling, and 0.03 below with it.", "The hull is built from a list of measured and predicted phases of these elements, in the same method. Most of those were relaxed by a learned potential and then loosely by DFT, which in a few left the potential's cell as it was.", "In our tests the cohesive energies of 22 transition metals missed by 0.4 eV per atom on average, and a compound carries its elements' errors in proportion.", "Without spin–orbit coupling, which lowers free atoms of Tl, Pb, Bi and Po, the cohesive energy is too high.", "Our list of phases has no other structure of this formula, so none was compared.", "Without a U, r²SCAN can turn an insulating oxide or halide with moments into a metal.", "The magnetic orders were compared without spin–orbit coupling, which is strong on Rh, and can change which is lowest.", "r²SCAN can give a metal moments that are too large, or that the real one lacks, and can choose the wrong order."], "caution": "Some of these results are doubtful; see the notes after them.", "structure": {"cell": {"a": 5.073, "c": 9.789}, "sites": [["Bi", "2b", 0, 0, 0], ["Rh", "2c", "1/3", "2/3", 0.25], ["Ge", "2d", "2/3", "1/3", 0.25], ["O", "12i", 0.0088, 0.3766, 0.6415]], "relaxed_in": "r²SCAN", "before_relaxation": {"source": "a calculated one from the Alexandria database", "space_group": "P-31c", "cell": {"a": 5.16, "c": 9.831}, "sites": [["Bi", "2b", 0, 0, 0], ["Rh", "2c", "1/3", "2/3", 0.25], ["Ge", "2d", "2/3", "1/3", 0.25], ["O", "12i", 0.0087, 0.3746, 0.6409]]}}, "values": {"formation_energy_eV_per_atom": -1.244, "energy_above_hull_meV_per_atom": 73, "cohesive_energy_eV_per_atom": 4.43, "band_gap_eV": 0.0, "states_at_fermi_level_per_eV_per_atom": 0.16, "unenhanced_sommerfeld_coefficient_mJ_per_K2_per_mol_of_atoms": 0.39, "density_g_per_cm3": 7.31, "volume_Å3_per_atom": 12.12, "magnetic_order": "antiferromagnetic", "kind_of_order_is_decided_in_this_method": true, "net_moment_μB_per_formula_unit": 0.0, "formation_energy_with_spin_orbit_eV_per_atom": -1.186, "band_gap_with_spin_orbit_eV": 0.0, "states_at_fermi_level_with_spin_orbit_per_eV_per_atom": 0.2, "dimensions_of_bonding": 3, "is_polar": false, "nearest_neighbours_Å": {"Ge–O": 1.89, "Rh–O": 1.95, "Bi–O": 2.34}, "neighbours": {"Bi": "6 O at 2.34 Å [BiO₆ octahedron]", "Rh": "6 O at 1.95 Å [RhO₆ octahedron, angles 79 to 95°]", "Ge": "6 O at 1.89 Å [GeO₆ octahedron, angles 82 to 95°]", "O": "1 Ge at 1.89 Å, 1 Rh at 1.95 Å (Ge–O–Rh 99°) and 1 Bi at 2.34 Å"}, "shortest_distances_of_other_pairs_Å": {"Rh–Ge": 2.93, "Bi–Rh": 3.82, "Bi–Ge": 3.82}, "lowest_mixture_of_other_formulas": [{"formula": "Bi4Ge3O12", "space_group": "I-43d", "share_of_atoms": 0.528, "formation_energy_eV_per_atom": -1.602, "structure_is_from": "the Materials Project"}, {"formula": "RhO2", "space_group": "P4_2/mnm", "share_of_atoms": 0.333, "formation_energy_eV_per_atom": -0.956, "structure_is_from": "the Materials Project"}, {"formula": "GeO2", "space_group": "P4_2/mnm", "share_of_atoms": 0.083, "formation_energy_eV_per_atom": -1.818, "structure_is_from": "the Materials Project"}, {"formula": "O2", "space_group": "C2/m", "share_of_atoms": 0.056, "formation_energy_eV_per_atom": -0.028, "structure_is_from": "the Materials Project"}], "energy_above_that_mixture_meV_per_atom": 73}, "notes_on_the_results": {"notes": ["The states at the Fermi level are averaged over about 0.1 eV. Its bands overlap so little that this average may be what gives it most of them, so they and the Sommerfeld coefficient are only rough.", "Through its 6 O, Bi shares corners with 6 Rh and 6 Ge. Through its 6 O, Rh shares edges with 3 Ge, and corners with 6 Bi. Through its 6 O, Ge shares edges with 3 Rh, and corners with 6 Bi.", "The formation energy is relative to rhombohedral Bi, fcc Rh, diamond Ge and O₂ molecules.", "The Rh ions lie on a symmetry axis and, by a rough count from the net moment, may have their d level partly filled. Uniform strains that split it led to no clearly lower state, but no run started from a Jahn–Teller distortion that alternates from ion to ion. So r²SCAN could have missed a gap that needs such a distortion, or an order of the orbitals or charges.", "Any gap is under 0.05 eV, as the valence and conduction bands touch or nearly do. They are at most 0.04 eV apart.", "With spin–orbit coupling it has no gap, as the valence and conduction bands touch."]}, "run_times": {"relaxation_and_ground_state": ["The learned potential PET-MAD, first guess at the structure, which DFT may not use (18 atoms): 13 s on 4 vCPUs (Intel Xeon).", "r²SCAN single point, 6 runs (18 atoms): from 8 s (108 k-points, light settings) to 18 s (108 k-points, spin-polarised, light settings) on 4 vCPUs (AMD EPYC), summing to 81 s.", "r²SCAN single point, 8 runs (spin-polarised): from 9 s (18 atoms, 75 k-points, light settings) to 24 s (18 atoms, 500 k-points) on 16 vCPUs (AMD EPYC), summing to 1.9 min.", "r²SCAN relaxation, 4 runs (18 atoms, spin-polarised): from 26 s (256 k-points, 9 steps) to 33 s (432 k-points, 2 steps) on 16 vCPUs (AMD EPYC), summing to 1.9 min.", "r²SCAN single point with band energies, 3 runs (18 atoms, 500 k-points, spin-polarised): from 26 s (bands at 21 k-points) to 56 s (bands at 442 k-points) on 16 vCPUs (AMD EPYC), summing to 2.3 min.", "r²SCAN single point with density of states (18 atoms, 108 k-points, 864-point k-mesh for the density of states, spin-polarised): 40 s on 16 vCPUs (AMD EPYC).", "r²SCAN+SOC single point with density of states (18 atoms, 108 k-points, 864-point k-mesh for the density of states): 89 s on 16 vCPUs (AMD EPYC).", "r²SCAN+SOC single point with band energies (18 atoms, 108 k-points, bands at 10 k-points): 30 s on 16 vCPUs (AMD EPYC).", "Together these used 2.4 vCPU-hours."]}}